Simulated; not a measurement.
{"film": "phosphosilicate glass with one P to eight Si", "gas": "NH₃", "method": "Plane-wave PAW DFT in VASP 6.6.1, at Γ, in fixed periodic cells with one neutral molecule or atom of the gas. The learned potential PET-MAD-S 1.6, with D3, proposed the sites and paths, and chose the optimiser's steps. Any structure here was then relaxed on r²SCAN+rVV10's own forces, with a cutoff of 400 eV and VASP's standard PAW datasets for most non-metals. Those settings also gave the vibrations, and leave multiple bonds such as N₂'s about 1% too long. Energies are single points at those structures, with more accurate datasets and a cutoff of 600 eV, in r²SCAN+rVV10, rev-vdW-DF2, PBE0-D3(BJ) and r²SCAN. The last lacks long-range dispersion, and any of them may prefer another site or path than the first's. Spin is assumed to be absent. Energies have no zero-point or thermal term, unless they say so.", "cells": "The film is modelled by 5 periodic cells, with no surface, which were chosen from 12 for a low energy and a wide gap. Each was built from chosen groups, with no dangling bond, by Wooten, Winer and Weaire's bond switching on our own rough springs, at a chosen 2.2 g/cm³, so its chemistry is assumed, and a deposited film has more defects. The learned potential PET-MAD-S 1.6 then relaxed each, with or without a brief anneal, and kept whichever of 50 or more local disturbances lowered it, and r²SCAN+rVV10 relaxed it to zero stress. This case tried 5 of them, with their atoms relaxed again in VASP.", "check_against_measurements": "This case has no verdict of its own. r²SCAN+rVV10's medians, with zero-point energy, were compared with measurements by marks that were set beforehand. Plain, melt-quenched amorphous SiO₂ passes, against silica glass. For He, Ne, H₂, O₂, Ar and N₂ the barriers to diffusion are off by 0.11 eV (14%) on average, and the permeabilities, at 200 to 1,000 °C, by a factor of 5. With Kr too, the permeabilities' activation energies are off by 0.16 eV (19%). Ar's barriers are too high, and O₂'s and N₂'s too low. SiO₂ of ordinary density that was built by bond switching is too open: its permeabilities are about 30 times too high, and their activation energies just miss their mark of 25%. A looser set of four barriers to diffusion, whose real films may differ from these cells, is off by 44%, and misses its mark of 35%. He's in amorphous ZrSiO₄ is within 1%, and water's is too low by under 10% in SiO₂ and by about a quarter in porous SiCOH, but H₂'s in hydrogenated carbon is six times too high. Against membranes that probably have pores or defects, with no mark, the activation energies of He and H₂ in SiC:H are six to eight times too high, and in the most methylated SiCOH, He's is about 20% too high and CO₂'s a third of the measured one. So a deposited film may pass a gas far more easily than these cells do.", "known_errors": "These are of the barrier to permeation in r²SCAN+rVV10, with percentages of the values' mean size. A case's cells scatter by 0.42 eV (37%) on average, as a standard deviation, so a median of five is itself rough. In cells of 22 films, nearly all of light elements, eight k-points or single points in a second code (our DFT code) each moved it by under 0.01 eV (under 1%) on average. Relaxing at the final settings moved it by 0.02 eV (1%), mostly through one cell that fell by a fifth. In the learned potential, eight copies of the cell with one molecule lowered it by 0.04 eV (3%) on average, and by up to 0.12 eV, in the 20 that converged. A harder search from another seed gave the same value, to 0.03 eV, in 24 of 28 cells, a lower one in two, a higher one in one, and no path in one. ", "film_alone": {"atoms_in_a_cell": {"Si": 32, "P": 4, "O": 74}, "density_g_per_cm3": 2.31, "median_gap_at_Γ_eV": {"r²SCAN+rVV10": 5.77, "rev-vdW-DF2": 5.05, "PBE0-D3(BJ)": 7.79, "r²SCAN": 5.9}}, "definitions": "A cell's path is the lowest that was found on which the gas can go on without end, in any one direction, through the periodic film. A window is a narrow place between two voids, and a top is a maximum of the energy along a path. The barrier to permeation is the highest top's energy minus the free gas's, and is negative where the whole path lies below that. The barrier to diffusion is that top's energy minus the cell's lowest site's, for a gas that has come to equilibrium among the sites. The gas has to stay whole, with no new covalent bond, though it may bind to a metal's ion, and H₂O, NH₃, HF and H₂ to any cation. Nothing here includes pinholes, cracks, grain boundaries, pores wider than a cell or transport after a reaction, any of which can carry far more in a real film. The potential searched the windows, dropping any hop in which the gas reacts, and it alone shows that a path joins up. DFT converged those of its tops that could be the highest, and their rivals, and then relaxed to both sides of the highest. A ring is a loop of the film's bonds at that top. The gas is followed in straight lines from the top to the minima on both sides, and may cross the smallest ring well before or after the top, which counts only if that ring is still whole. A larger ring is also named if one was found around the gas at the top. A top's lowest vibration is taken for the one along the path, and is left out. The gas's vibrations are harmonic, with the film held. One whose force constant is negative or under 0.05 eV/Å² is listed as soft, and is raised to that wherever it's used. The film's strain energy is that of its atoms as they stand, with the gas taken away, minus the relaxed film's. Two of the film's atoms count as bonded up to 0.33 Å beyond their covalent radii's sum, but not a metal to a metal, Si or Ge, nor two cations that only share an edge. A bond is listed as broken or made only if their distance also changes by more than 0.5 Å.", "cells_with_a_value": 5, "doubts": ["Some of these results are doubtful; see the notes after them."], "median_barrier_to_permeation_eV": {"r²SCAN+rVV10": 0.12, "rev-vdW-DF2": 0.29, "PBE0-D3(BJ)": 0.17, "r²SCAN": 0.37}, "methods_with_dispersion_agree_on_that": {"on_the_sign": true, "spread_eV": 0.17, "as_a_percent_of_r²SCAN+rVV10's": 142}, "median_barrier_to_diffusion_eV": {"r²SCAN+rVV10": 1.01, "rev-vdW-DF2": 1.05, "PBE0-D3(BJ)": 1.06, "r²SCAN": 1.01}, "r²SCAN+rVV10's_medians_with_the_gas's_zero-point_energy_eV": {"permeation": 0.25, "diffusion": 0.94}, "rough_permeability": {"about": "By transition-state theory at each cell's highest top alone: (kT/h) × (q_top/q_gas) × exp(−E/kT) × L²/(3V) ÷ RT. E is the barrier to permeation with no zero-point energy, L the path's repeat and V the cell's volume. q_top is the partition function of the gas's vibrations there, less the lowest, and q_gas the free ideal gas's in a unit volume, both from the bottoms of their wells. Every method takes r²SCAN+rVV10's vibrations. For a dilute gas, the flux through a film is this times the difference in pressure, divided by the thickness. It leaves out other paths and tops, tunnelling, the film's own motion and any change in the film on heating. It's therefore uncertain by a power of ten at best, and by many where the barrier is high, the film is cold or the cells differ. At 25 °C the median cell's lowest site would be half full at about 1e3 Pa, above which the gas isn't dilute and this may not hold.", "median_log10_of_mol_per_m_s_Pa": {"25 °C": {"r²SCAN+rVV10": -19.7, "rev-vdW-DF2": -22.0, "PBE0-D3(BJ)": -20.0, "r²SCAN": -23.7}, "200 °C": {"r²SCAN+rVV10": -18.4, "rev-vdW-DF2": -19.6, "PBE0-D3(BJ)": -18.5, "r²SCAN": -20.9}, "400 °C": {"r²SCAN+rVV10": -17.7, "rev-vdW-DF2": -18.3, "PBE0-D3(BJ)": -17.8, "r²SCAN": -19.5}, "900 °C": {"r²SCAN+rVV10": -16.9, "rev-vdW-DF2": -17.0, "PBE0-D3(BJ)": -16.9, "r²SCAN": -17.9}}, "r²SCAN+rVV10's_in_each_cell": {"25 °C": [-26.2, -19.7, -24.1, -18.3, -19.1], "200 °C": [-22.4, -18.4, -21.2, -17.3, -17.8], "400 °C": [-20.3, -17.7, -19.7, -16.7, -17.1], "900 °C": [-18.2, -16.9, -18.1, -15.9, -16.1]}}, "by_cell": {"cell 1": {"search": "The potential tried 71 windows and relaxed 88 hops among 70 sites, in 54,043 force calls. The path repeats after 16.5 Å. DFT was run at 1 of its 9 tops, and at 6 of rival paths.", "highest_top": {"energy_above_the_free_gas_eV": {"r²SCAN+rVV10": 0.51, "rev-vdW-DF2": 0.61, "PBE0-D3(BJ)": 0.56, "r²SCAN": 0.78}, "r²SCAN+rVV10": {"it_is": "a converged saddle", "zero-point_energy_above_the_free_gas's_eV": 0.14, "gas's_wavenumbers_per_cm": [280, 350, 410, 540, 590, 1210, 1650, 1670, 3420, 3530, 3570], "gas's_bonds_Å": [1.017, 1.019, 1.021], "nearest_contacts_Å": "H···O 1.95, H···O 1.99, H···O 2.35, H···O 2.35, H···O 2.41, H···O 2.46", "gas's_Bader_charge": 0.04, "from_its_centre_to_the_untouched_film's_nearest_atom_Å": 1.89, "film's_largest_move_Å": "O 0.80", "film's_strain_energy_eV": 1.11, "film's_bonds_changed": "none", "gas's_atoms_from_its_centre_Å": "N -0.05 -0.02 -0.05; H 0.87 -0.41 -0.25; H 0.10 0.99 -0.02; H -0.29 -0.31 0.90", "film's_atoms_within_4_Å_of_that_centre": "O -2.48 0.44 0.44; Si -2.32 -0.12 -1.07; O 1.86 1.88 -0.31; O -1.67 -1.55 -1.57; O -1.23 -1.45 2.18; Si -0.46 -2.56 -1.33; O -0.35 -2.91 0.27; O 1.58 0.34 -2.48; O -1.01 1.21 2.55; O 0.95 -2.11 -1.96; O -1.98 1.11 -2.10; Si -2.47 1.21 1.83; Si 2.45 1.49 -1.76; P -0.82 -2.77 1.74; Si 1.57 -1.14 -3.12; Si 2.42 2.84 0.86"}}, "barrier_to_diffusion_eV": {"r²SCAN+rVV10": 1.29, "rev-vdW-DF2": 1.33, "PBE0-D3(BJ)": 1.29, "r²SCAN": 1.29}, "the_step_across_that_top_in_r²SCAN+rVV10": {"gas's_move_Å": 2.3, "film's_largest_move_Å": 1.1, "smallest_ring_found_that_the_gas_passes_through": "Si₈O₈", "top_above_the_minima_on_its_two_sides,_at_the_relaxations'_settings_eV": [1.3, 0.4]}}, "cell 2": {"search": "The potential tried 71 windows and relaxed 63 hops among 64 sites, in 48,018 force calls. The path repeats after 11.4 Å. DFT was run at 2 of its 9 tops, and at 0 of rival paths.", "highest_top": {"energy_above_the_free_gas_eV": {"r²SCAN+rVV10": 0.08, "rev-vdW-DF2": 0.11, "PBE0-D3(BJ)": 0.09, "r²SCAN": 0.32}, "r²SCAN+rVV10": {"it_is": "a converged saddle", "zero-point_energy_above_the_free_gas's_eV": 0.16, "gas's_wavenumbers_per_cm": [200, 360, 470, 720, 890, 1350, 1610, 1640, 3390, 3470, 3500], "gas's_bonds_Å": [1.023, 1.024, 1.026], "nearest_contacts_Å": "N···Si 1.94, H···O 2.18, H···O 2.19, H···O 2.31, N···O 2.36, H···O 2.55", "gas's_Bader_charge": 0.07, "from_its_centre_to_the_untouched_film's_nearest_atom_Å": 1.79, "film's_largest_move_Å": "O 0.65", "film's_strain_energy_eV": 2.34, "film's_bonds_changed": "none", "gas's_atoms_from_its_centre_Å": "N -0.01 0.05 -0.05; H 0.25 -0.81 -0.54; H 0.73 0.29 0.62; H -0.82 -0.16 0.55", "film's_atoms_within_4_Å_of_that_centre": "Si -0.43 1.53 -1.21; O -0.60 2.31 0.29; O -0.23 0.24 -2.40; O 1.52 -1.58 1.73; O 1.47 -2.61 -0.69; O 0.70 2.52 -1.89; O -1.91 1.93 -1.80; Si 2.46 -2.10 0.50; O -1.79 -0.94 2.77; O 3.34 -0.82 0.01; P -1.05 -0.58 -3.40; Si -0.13 3.48 1.26; O -2.53 -0.61 -2.84; O -2.08 1.60 2.96"}}, "barrier_to_diffusion_eV": {"r²SCAN+rVV10": 0.79, "rev-vdW-DF2": 0.74, "PBE0-D3(BJ)": 0.77, "r²SCAN": 0.78}, "the_step_across_that_top_in_r²SCAN+rVV10": {"gas's_move_Å": 3.5, "film's_largest_move_Å": 0.4, "smallest_ring_found_that_the_gas_passes_through": "Si₁₁PO₁₂", "top_above_the_minima_on_its_two_sides,_at_the_relaxations'_settings_eV": [0.37, 0.74]}}, "cell 3": {"search": "The potential tried 70 windows and relaxed 114 hops among 90 sites, in 76,975 force calls. The path repeats after 11.7 Å. DFT was run at 4 of its 14 tops, and at 1 of rival paths.", "highest_top": {"energy_above_the_free_gas_eV": {"r²SCAN+rVV10": 0.34, "rev-vdW-DF2": 0.44, "PBE0-D3(BJ)": 0.36, "r²SCAN": 0.6}, "r²SCAN+rVV10": {"it_is": "a converged saddle", "zero-point_energy_above_the_free_gas's_eV": 0.17, "gas's_wavenumbers_per_cm": [200, 400, 570, 770, 900, 1410, 1600, 1660, 3280, 3400, 3510], "gas's_bonds_Å": [1.019, 1.029, 1.034], "nearest_contacts_Å": "N···Si 1.88, H···O 1.91, H···O 2.24, H···O 2.25, N···O 2.40, H···O 2.51", "gas's_Bader_charge": 0.05, "from_its_centre_to_the_untouched_film's_nearest_atom_Å": 1.62, "film's_largest_move_Å": "O 0.88", "film's_strain_energy_eV": 2.65, "film's_bonds_changed": "none", "gas's_atoms_from_its_centre_Å": "N -0.06 0.02 0.03; H -0.01 -0.98 -0.19; H 0.17 0.51 -0.84; H 0.74 0.19 0.65", "film's_atoms_within_4_Å_of_that_centre": "Si -1.81 0.36 0.65; O -1.29 -0.50 2.02; O -1.94 1.30 -0.83; O 1.68 -1.06 -1.66; O 2.63 0.09 0.38; O -2.90 -0.80 0.27; P 2.92 -0.37 -0.97; Si -0.13 -0.71 3.05; O -1.78 -0.69 -2.50; Si -1.90 0.94 -2.39; O 0.83 0.60 3.12; O -2.45 1.60 1.54; O 0.75 -2.05 2.76; O -0.61 1.49 -3.22; O -0.32 -3.36 -1.35; O 0.85 3.26 -2.03; Si 1.58 -2.11 -2.94; O 3.40 0.77 -1.93"}}, "barrier_to_diffusion_eV": {"r²SCAN+rVV10": 1.08, "rev-vdW-DF2": 1.09, "PBE0-D3(BJ)": 1.09, "r²SCAN": 1.1}, "the_step_across_that_top_in_r²SCAN+rVV10": {"gas's_move_Å": 3.1, "film's_largest_move_Å": 1.1, "smallest_ring_found_that_the_gas_passes_through": "Si₈PO₉", "top_above_the_minima_on_its_two_sides,_at_the_relaxations'_settings_eV": [0.92, 0.48]}}, "cell 4": {"search": "The potential tried 71 windows and relaxed 36 hops among 63 sites, in 30,175 force calls. The path repeats after 11.9 Å. DFT was run at 3 of its 9 tops, and at 0 of rival paths.", "highest_top": {"energy_above_the_free_gas_eV": {"r²SCAN+rVV10": 0.08, "rev-vdW-DF2": 0.14, "PBE0-D3(BJ)": 0.14, "r²SCAN": 0.34}, "r²SCAN+rVV10": {"it_is": "a converged saddle", "zero-point_energy_above_the_free_gas's_eV": 0.11, "gas's_wavenumbers_per_cm": [200, 260, 330, 420, 430, 1140, 1630, 1650, 3460, 3570, 3600], "gas's_bonds_Å": [1.015, 1.019, 1.02], "nearest_contacts_Å": "H···O 2.05, H···O 2.43, H···O 2.47, N···Si 2.62, N···O 2.66, N···O 2.67", "gas's_Bader_charge": 0.04, "from_its_centre_to_the_untouched_film's_nearest_atom_Å": 2.32, "film's_largest_move_Å": "O 0.49", "film's_strain_energy_eV": 0.5, "film's_bonds_changed": "none", "gas's_atoms_from_its_centre_Å": "N 0.05 0.04 0.03; H -0.26 -0.78 0.56; H -0.80 0.56 -0.19; H 0.40 -0.30 -0.86", "film's_atoms_within_4_Å_of_that_centre": "Si 2.08 1.48 0.83; O -2.51 0.31 0.91; O 1.58 2.13 -0.58; O 2.65 -0.02 0.60; O 1.64 -2.35 0.46; O 1.12 1.97 2.06; O -0.90 2.98 -0.17; Si 2.85 -1.44 -0.09; O -1.44 -2.16 -2.06; Si 0.46 3.14 -1.11; O -3.17 -0.24 -1.59; O -1.31 0.75 3.23; O 2.82 -1.45 -1.71; O -0.64 -3.42 0.91; Si -2.53 1.15 2.29; Si -3.71 -0.14 -0.08; Si 0.78 -3.67 0.16; O 0.05 2.77 -2.64"}}, "barrier_to_diffusion_eV": {"r²SCAN+rVV10": 1.01, "rev-vdW-DF2": 0.96, "PBE0-D3(BJ)": 1.06, "r²SCAN": 1.01}, "the_step_across_that_top_in_r²SCAN+rVV10": {"gas's_move_Å": 3.8, "film's_largest_move_Å": 0.9, "smallest_ring_found_that_the_gas_passes_through": "Si₇P₂O₉", "top_above_the_minima_on_its_two_sides,_at_the_relaxations'_settings_eV": [0.36, 0.45]}}, "cell 5": {"search": "The potential tried 71 windows and relaxed 100 hops among 74 sites, in 67,942 force calls. The path repeats after 11.6 Å. DFT was run at 1 of its 7 tops, and at 0 of rival paths.", "highest_top": {"energy_above_the_free_gas_eV": {"r²SCAN+rVV10": 0.12, "rev-vdW-DF2": 0.29, "PBE0-D3(BJ)": 0.17, "r²SCAN": 0.37}, "r²SCAN+rVV10": {"it_is": "a converged saddle", "zero-point_energy_above_the_free_gas's_eV": 0.11, "gas's_wavenumbers_per_cm": [250, 270, 310, 350, 440, 1060, 1640, 1660, 3470, 3590, 3650], "gas's_bonds_Å": [1.011, 1.016, 1.019], "nearest_contacts_Å": "H···O 2.03, H···O 2.17, H···O 2.33, H···O 2.49, H···O 2.51, H···O 2.61", "gas's_Bader_charge": 0.01, "from_its_centre_to_the_untouched_film's_nearest_atom_Å": 2.44, "film's_largest_move_Å": "O 0.31", "film's_strain_energy_eV": 0.28, "film's_bonds_changed": "none", "gas's_atoms_from_its_centre_Å": "N 0.04 -0.01 -0.05; H -0.47 -0.87 0.10; H 0.54 0.22 0.80; H -0.66 0.72 -0.19", "film's_atoms_within_4_Å_of_that_centre": "O 1.23 2.34 -0.38; O 0.21 0.98 -2.64; O -1.48 -1.13 -2.18; O -0.14 -1.99 2.12; O -0.87 -2.81 -0.32; O 0.27 0.46 2.94; Si 1.33 1.94 -1.96; Si -0.29 -0.50 -3.07; Si -0.67 -0.84 3.10; O 0.98 -1.49 -2.96; Si -0.44 -3.26 1.17; O 0.25 2.83 2.05; Si 0.52 3.42 0.59; O -2.20 -0.46 2.73; Si -1.67 -2.67 -1.71; O 2.14 -3.00 -1.06; O -0.97 3.72 -0.04; Si -0.10 1.98 3.35; O 2.84 1.41 -2.27"}}, "barrier_to_diffusion_eV": {"r²SCAN+rVV10": 0.91, "rev-vdW-DF2": 1.05, "PBE0-D3(BJ)": 0.95, "r²SCAN": 0.93}, "the_step_across_that_top_in_r²SCAN+rVV10": {"gas's_move_Å": 3.2, "film's_largest_move_Å": 0.4, "smallest_ring_found_that_the_gas_passes_through": "Si₇O₇", "top_above_the_minima_on_its_two_sides,_at_the_relaxations'_settings_eV": [0.22, 0.91]}}}, "notes_on_the_results": {"doubts": ["The search in cell 1 stopped at its limit, so a lower path is more likely to have been missed there.", "The search in cell 3 stopped at its limit, so a lower path is more likely to have been missed there."]}, "run_times": ["r²SCAN+rVV10 relaxation and vibrations of the free gas, in VASP (4 atoms): 650 s on 16 vCPUs (Intel Xeon).", "single points in r²SCAN+rVV10, then rev-vdW-DF2, then r²SCAN, then PBE0-D3(BJ), in VASP, 16 runs (4 to 114 atoms): 165 to 1,595 s each on 16 vCPUs (AMD EPYC, Intel Xeon).", "r²SCAN+rVV10 relaxation of the film alone, in VASP, 14 runs (110 atoms): 235 to 817 s each on 16 vCPUs (AMD EPYC, Intel Xeon).", "the search for sites and paths with the learned potential PET-MAD-S 1.6, 5 runs (114 atoms): 5,751 to 10,999 s each on 16 vCPUs (AMD EPYC, Intel Xeon).", "r²SCAN+rVV10 relaxation of the gas at a site, in VASP, 18 runs (114 atoms): 163 to 318 s each on 16 vCPUs (AMD EPYC, Intel Xeon).", "r²SCAN+rVV10 search for the saddle at a top, in VASP, 18 runs (114 atoms): 303 to 778 s each on 16 vCPUs (AMD EPYC, Intel Xeon).", "r²SCAN+rVV10 relaxations from both sides of the highest top, in VASP, 5 runs (114 atoms): 857 to 1,656 s each on 16 vCPUs (AMD EPYC, Intel Xeon).", "single points in r²SCAN+rVV10, in VASP, 10 runs (110 atoms): 227 to 555 s each on 16 vCPUs (AMD EPYC, Intel Xeon).", "r²SCAN+rVV10 vibrations of the gas in the held film, in VASP, 10 runs (114 atoms): 915 to 1,870 s each on 16 vCPUs (AMD EPYC, Intel Xeon)."]}